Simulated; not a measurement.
{"material": "amorphous SiO₂/largely crystalline HfO₂ with an oxide layer of 75% Al and 25% Ho", "family": "dipole layers between amorphous silica and largely crystalline hafnia", "design": {"dopant": "Al", "codopant": "Ho", "share": 25}, "added_cations_1e14_per_cm2": {"Al": 5.44, "Ho": 1.81}, "method": "Learned potentials made this structure. NEP89 quenched the two films, and PET-MAD relaxed them, and then, with every mass set to 25 u, melted the middle of the stack at 5000 K, held it at 3200 K for 4.5 ps, cooled it to 1400 K in 9 ps and then to 100 K, and relaxed it. r²SCAN in our DFT code at 500 eV (PAW, Γ point, dipole correction) then relaxed it for up to 12 steps, towards 0.12 eV/Å. Atoms tagged 0 stayed where the potentials put them, and those tagged 2 moved as one body. The undoped stacks' and crystalline oxides' values were calculated beforehand in our DFT code, with the same PAW files. A threshold shift is the vacuum step of a blank, which is the same stack with a layer of HfO₂, less this stack's. The learned potential is poor for open 4f shells, so it melted Y in place of Ho, and only the DFT relaxation tells the two apart. There Ho is trivalent, with its 4f electrons held in the core, so their levels are left out of the gap.", "check_against_measurements": "This method missed its check: for six elements, differences between mean shifts were 0.32 V off, where 0.25 was allowed and predicting no change gives 0.44. That supports a large change's direction, and not its size. The other quantities are unchecked. Measured with Al alone, in other stacks: +40 mV for each 10¹⁴/cm² (Suarez-Segovia et al., IEEE Electron Device Letters), and +0.12 V for 0.56 nm of its oxide (Zheng et al., IEEE Transactions on Electron Devices, 2022). No measured shift was compared for Ho.", "limits": "There is no silicon channel, gate metal or fixed charge, and the layer was put at the interface by hand. The potentials have no explicit long-range electrostatics. PET-MAD's energies favour large dipoles more than r²SCAN's do, so it probably exaggerates differences between layers. The slab's free faces can set its gap. The melt's height is fixed by an assumed volume for each oxide, which the added thickness mostly repeats.", "note": "This is one small glass. Its step scatters from glass to glass by 0.6 to 1.2 V, depending on the layer, so only the mean of many is a prediction. A state's shares are as our DFT code divides it among the atoms, and another division would give other shares.", "caution": "Some of these results are doubtful; see the notes after them.", "zero_of_the_shifts": "The blank only adds HfO₂ to HfO₂, which should shift nothing, yet its vacuum step lies 0.26 ± 0.05 V from that of the stack with no layer, for an unknown cause. So the zero of these shifts is unsure by about that much, and those from the blank were mostly more negative than the measured ones.", "threshold_shift_of_all_cells_V": {"mean": 0.084, "standard_error": 0.072, "cells": 127, "mean_from_the_stack_with_no_layer": 0.348}, "r2SCAN": {"vacuum_step_hafnia_less_silica_eV": -1.95, "slab_gap_eV": 4.048, "highest_filled_state_shares": {"Si": 0.05, "O": 0.95, "Hf": 0.0, "Al": 0.0, "Ho": 0.0}, "lowest_empty_state_shares": {"Si": 0.0, "O": 0.4, "Hf": 0.59, "Al": 0.01, "Ho": 0.0}, "threshold_shift_V": 0.098, "largest_force_left_eV_per_angstrom": 0.115, "dopants": {"Al": {"effective_coordination_number": 3.93, "oxygen_bond_angstrom": 1.763, "share_of_its_oxygens_on_Si": 0.05, "share_of_its_oxygens_on_Hf": 0.95}, "Ho": {"effective_coordination_number": 5.87, "oxygen_bond_angstrom": 2.281, "share_of_its_oxygens_on_Si": 0.25, "share_of_its_oxygens_on_Hf": 0.83}}, "Si_O_Si_bridges": 44, "oxygens_on_one_Si": 9, "O_O_bonds": 0}, "structure_from_the_learned_potentials": {"cell_angstrom": [10.5, 10.5, 29.0], "elements": "Si Si Si O O O O O Si O O O O O O O O O Si O Si O O O Si O O O O O Si O Si O O Si Si O Si Si Si O O O Si O O O Si O O Si O Si Si O O O O O O O O Si O O O Si Si O Si Si Hf O O Hf Hf O Hf O O O O O O Hf O Hf O Hf Hf O O Hf Hf O O O O Hf O O Hf O O O O Hf Hf Hf O Hf O O O O O Hf O O O O O Hf O Hf Hf O Hf O O O Hf O Hf O O O O O Hf O O O Al Al O Al O O Al O O O O Ho O O O O Al Ho O Al", "tags": "10100011001001011011010010101011010110001111011001101101000110010101100012212221222112122222121212221112112111221111212111212122111122222121112111111111111111111111", "positions_angstrom": [[4.847, 8.377, 11.348], [5.356, 6.507, 6.035], [5.623, 1.451, 9.336], [4.18, 5.397, 5.874], [1.628, 4.806, 5.803], [1.114, 8.47, 7.969], [5.226, 1.976, 10.848], [6.908, 5.42, 11.483], [8.049, 5.33, 6.247], [6.78, 2.412, 8.7], [10.198, 1.597, 12.567], [6.089, 2.103, 6.183], [2.906, 4.525, 8.098], [2.276, 2.08, 13.251], [0.042, 10.028, 6.17], [8.198, 3.272, 11.801], [4.901, 6.986, 12.215], [6.75, 5.894, 5.442], [3.056, 5.578, 9.334], [5.491, 9.6, 12.146], [1.043, 8.726, 6.377], [5.528, 7.951, 9.942], [2.514, 9.02, 5.818], [9.442, 9.755, 8.503], [0.333, 1.983, 9.627], [4.476, 9.098, 7.721], [3.305, 8.776, 11.008], [7.927, 3.803, 6.755], [1.827, 10.268, 12.645], [8.487, 1.21, 6.952], [8.376, 4.752, 11.156], [1.457, 1.331, 10.632], [0.017, 8.71, 9.127], [1.757, 4.462, 12.31], [3.513, 2.834, 6.161], [1.268, 1.276, 12.258], [8.824, 1.762, 11.671], [0.571, 7.324, 5.717], [4.574, 1.642, 6.534], [4.758, 7.742, 8.555], [0.629, 3.532, 16.463], [9.346, 1.57, 10.145], [6.214, 0.081, 9.965], [0.529, 4.964, 17.397], [0.358, 5.767, 6.156], [0.528, 3.558, 9.986], [0.727, 9.053, 10.562], [5.62, 6.753, 7.618], [9.351, 6.058, 8.681], [1.681, 5.793, 10.177], [8.647, 4.895, 9.573], [4.083, 9.208, 6.14], [4.341, 5.198, 10.306], [0.793, 4.765, 11.072], [9.804, 0.37, 7.374], [9.671, 7.38, 9.51], [4.896, 7.964, 5.416], [0.142, 5.61, 7.776], [4.504, 1.344, 8.139], [7.613, 0.801, 12.057], [4.805, 4.422, 12.781], [0.369, 1.413, 8.079], [4.37, 0.25, 5.717], [5.266, 5.504, 11.623], [9.456, 5.36, 5.42], [9.854, 5.288, 11.684], [3.315, 7.041, 8.722], [1.862, 8.897, 11.707], [6.005, 0.616, 11.632], [8.207, 6.273, 7.567], [3.06, 4.377, 6.475], [7.349, 2.369, 7.164], [5.482, 9.303, 16.549], [9.875, 5.125, 23.528], [6.378, 7.932, 23.583], [8.169, 10.278, 19.37], [1.129, 9.083, 23.152], [9.877, 10.375, 23.529], [8.126, 3.832, 23.157], [6.604, 9.232, 18.222], [1.127, 7.613, 21.762], [1.125, 5.088, 21.57], [2.876, 5.125, 23.523], [2.806, 3.744, 19.449], [9.452, 10.47, 14.945], [2.877, 1.249, 22.053], [9.913, 0.758, 19.974], [8.129, 9.082, 23.156], [6.374, 2.682, 23.584], [6.376, 1.246, 22.059], [1.126, 3.833, 23.152], [8.124, 2.361, 21.77], [6.548, 3.837, 19.854], [2.878, 6.499, 22.054], [8.544, 4.445, 19.636], [4.635, 10.338, 21.571], [4.384, 5.663, 17.734], [2.878, 7.935, 23.579], [4.632, 5.089, 21.572], [4.627, 3.832, 23.154], [4.88, 2.926, 18.234], [3.002, 6.354, 19.849], [7.568, 7.403, 18.188], [8.127, 7.612, 21.768], [6.601, 1.061, 19.85], [9.878, 6.009, 19.919], [8.126, 5.086, 21.573], [7.96, 4.182, 16.145], [2.594, 7.754, 14.676], [2.814, 4.07, 13.89], [4.629, 7.613, 21.765], [9.875, 1.246, 22.056], [3.608, 5.98, 14.949], [2.56, 0.999, 19.841], [6.1, 4.67, 15.448], [5.849, 6.633, 19.595], [8.126, 10.336, 21.574], [5.822, 3.068, 13.937], [6.376, 5.123, 23.531], [7.607, 2.71, 14.709], [3.835, 0.454, 17.042], [7.932, 5.324, 17.944], [1.125, 10.338, 21.57], [8.297, 1.123, 15.918], [9.88, 7.934, 23.58], [3.135, 2.013, 18.264], [4.63, 9.083, 23.154], [1.125, 2.362, 21.762], [1.085, 4.894, 19.476], [7.618, 2.62, 17.571], [9.178, 7.509, 16.973], [1.024, 7.276, 15.782], [6.378, 6.496, 22.057], [4.627, 2.363, 21.764], [9.876, 6.498, 22.055], [6.377, 10.373, 23.532], [2.878, 10.375, 23.522], [6.096, 7.331, 16.489], [2.875, 2.685, 23.578], [3.817, 8.456, 17.792], [4.676, 4.63, 19.49], [8.927, 0.098, 17.544], [9.877, 2.684, 23.581], [1.238, 9.741, 18.278], [4.248, 7.146, 18.824], [2.652, 9.646, 17.28], [4.272, 8.946, 14.886], [1.013, 0.108, 19.776], [4.125, 2.793, 14.925], [8.66, 8.406, 19.459], [10.236, 6.256, 16.314], [9.706, 2.856, 16.224], [1.803, 7.767, 12.869], [1.989, 9.617, 15.64], [1.589, 2.467, 17.202], [3.625, 0.616, 14.412], [10.234, 3.477, 19.546], [5.364, 1.286, 13.164], [6.468, 0.282, 15.778], [1.375, 4.086, 15.162], [6.443, 2.405, 18.793], [10.35, 9.295, 16.411], [9.204, 5.362, 15.293], [5.038, 5.919, 16.074]]}, "structure_after_r2SCAN": {"cell_angstrom": [10.5, 10.5, 29.0], "elements": "Si Si Si O O O O O Si O O O O O O O O O Si O Si O O O Si O O O O O Si O Si O O Si Si O Si Si Si O O O Si O O O Si O O Si O Si Si O O O O O O O O Si O O O Si Si O Si Si Hf O O Hf Hf O Hf O O O O O O Hf O Hf O Hf Hf O O Hf Hf O O O O Hf O O Hf O O O O Hf Hf Hf O Hf O O O O O Hf O O O O O Hf O Hf Hf O Hf O O O Hf O Hf O O O O O Hf O O O Al Al O Al O O Al O O O O Ho O O O O Al Ho O Al", "tags": "10100011001001011011010010101011010110001111011001101101000110010101100012212221222112122222121212221112112111221111212111212122111122222121112111111111111111111111", "positions_angstrom": [[4.884, 8.247, 11.375], [5.356, 6.507, 6.035], [5.621, 1.449, 9.333], [4.18, 5.397, 5.874], [1.628, 4.806, 5.803], [1.114, 8.47, 7.969], [5.263, 1.94, 10.864], [6.875, 5.346, 11.46], [8.049, 5.33, 6.247], [6.78, 2.412, 8.7], [10.104, 1.45, 12.564], [6.089, 2.103, 6.183], [2.906, 4.525, 8.098], [2.156, 1.938, 13.24], [0.042, 10.028, 6.17], [8.213, 3.243, 11.793], [4.857, 6.85, 12.224], [6.75, 5.894, 5.442], [3.046, 5.573, 9.326], [5.699, 9.394, 12.105], [1.043, 8.726, 6.377], [5.526, 7.866, 9.945], [2.514, 9.02, 5.818], [9.442, 9.755, 8.503], [0.293, 1.964, 9.625], [4.476, 9.098, 7.721], [3.361, 8.765, 11.091], [7.927, 3.803, 6.755], [1.762, 10.151, 12.642], [8.487, 1.21, 6.952], [8.368, 4.725, 11.146], [1.392, 1.279, 10.635], [0.017, 8.71, 9.127], [1.747, 4.383, 12.257], [3.513, 2.834, 6.161], [1.168, 1.146, 12.24], [8.767, 1.715, 11.648], [0.571, 7.324, 5.717], [4.574, 1.642, 6.534], [4.758, 7.742, 8.555], [0.482, 3.217, 16.278], [9.302, 1.542, 10.126], [6.15, 0.028, 9.917], [0.334, 4.619, 17.243], [0.358, 5.767, 6.156], [0.498, 3.533, 9.97], [0.762, 9.044, 10.528], [5.62, 6.753, 7.618], [9.351, 6.058, 8.681], [1.666, 5.781, 10.166], [8.649, 4.889, 9.567], [4.083, 9.208, 6.14], [4.324, 5.138, 10.274], [0.775, 4.743, 11.046], [9.804, 0.37, 7.374], [9.67, 7.381, 9.51], [4.896, 7.964, 5.416], [0.142, 5.61, 7.776], [4.504, 1.344, 8.139], [7.527, 0.799, 12.055], [4.762, 4.258, 12.71], [0.369, 1.413, 8.079], [4.37, 0.25, 5.717], [5.234, 5.383, 11.606], [9.456, 5.36, 5.42], [9.844, 5.265, 11.679], [3.315, 7.041, 8.722], [1.863, 8.808, 11.675], [5.964, 0.469, 11.587], [8.207, 6.273, 7.567], [3.06, 4.377, 6.475], [7.349, 2.369, 7.164], [5.315, 8.99, 16.398], [9.695, 4.654, 23.36], [6.199, 7.461, 23.416], [7.989, 9.851, 19.21], [0.949, 8.612, 22.985], [9.697, 9.904, 23.361], [7.946, 3.361, 22.989], [6.432, 8.861, 18.076], [0.947, 7.142, 21.594], [0.946, 4.618, 21.402], [2.696, 4.654, 23.356], [2.63, 3.339, 19.292], [9.304, 10.122, 14.801], [2.697, 0.778, 21.886], [9.743, 0.325, 19.817], [7.949, 8.611, 22.989], [6.194, 2.211, 23.416], [6.196, 0.775, 21.891], [0.947, 3.362, 22.984], [7.945, 1.89, 21.603], [6.354, 3.421, 19.712], [2.698, 6.028, 21.886], [8.358, 3.983, 19.443], [4.456, 9.867, 21.403], [4.218, 5.273, 17.55], [2.698, 7.464, 23.411], [4.452, 4.618, 21.404], [4.448, 3.362, 22.986], [4.71, 2.505, 18.08], [2.827, 5.936, 19.678], [7.389, 7.025, 17.999], [7.948, 7.141, 21.6], [6.422, 0.643, 19.688], [9.69, 5.554, 19.766], [7.946, 4.615, 21.406], [7.816, 3.837, 16.013], [2.449, 7.507, 14.558], [2.728, 3.888, 13.84], [4.45, 7.142, 21.598], [9.695, 0.776, 21.889], [3.475, 5.732, 14.834], [2.372, 0.574, 19.671], [5.985, 4.372, 15.302], [5.659, 6.224, 19.419], [7.946, 9.866, 21.406], [5.694, 2.791, 13.78], [6.196, 4.652, 23.363], [7.424, 2.361, 14.617], [3.662, 0.084, 16.915], [7.764, 4.966, 17.805], [0.946, 9.867, 21.402], [8.18, 0.776, 15.788], [9.7, 7.463, 23.412], [2.941, 1.647, 18.123], [4.451, 8.612, 22.987], [0.945, 1.891, 21.595], [0.891, 4.483, 19.307], [7.532, 2.304, 17.523], [8.998, 7.153, 16.781], [0.86, 6.948, 15.618], [6.198, 6.025, 21.89], [4.448, 1.892, 21.597], [9.696, 6.027, 21.888], [6.198, 9.902, 23.365], [2.698, 9.904, 23.355], [5.924, 7.01, 16.322], [2.695, 2.214, 23.41], [3.638, 8.057, 17.61], [4.51, 4.229, 19.312], [8.779, -0.288, 17.398], [9.698, 2.213, 23.414], [1.053, 9.311, 18.127], [4.059, 6.741, 18.647], [2.481, 9.269, 17.152], [4.099, 8.72, 14.733], [0.835, -0.329, 19.619], [4.031, 2.563, 14.835], [8.483, 7.98, 19.295], [10.077, 5.913, 16.119], [9.568, 2.512, 16.055], [1.711, 7.614, 12.75], [1.802, 9.31, 15.524], [1.476, 2.139, 16.961], [3.433, 0.415, 14.367], [10.073, 3.045, 19.349], [5.135, 0.998, 13.082], [6.328, -0.024, 15.707], [1.202, 3.874, 15.013], [6.271, 1.994, 18.643], [10.18, 8.922, 16.254], [9.017, 5.022, 15.125], [4.902, 5.596, 15.926]]}, "notes_on_the_results": {"known_limit": "Where our DFT code holds a lanthanide's 4f shell in the core, it uses pslibrary's PAW files with an added f projector. That projector was set by agreement with VASP, so a repeat in VASP isn't wholly independent. "}, "run_times": ["melt and quench of 2 cells with the learned potential PET-MAD, 64 runs (164 atoms): 3,241 to 6,886 s each on 4 vCPUs (AMD EPYC, Intel Xeon).", "r²SCAN relaxation in our DFT code, 128 runs (164 atoms): 120 to 968 s each on 16 vCPUs (AMD EPYC, Intel Xeon).", "HSE06 single point in our DFT code, 4 runs (164 atoms): 566 to 756 s each on 16 vCPUs (AMD EPYC, Intel Xeon)."]}